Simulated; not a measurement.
{"formula": "Mn3SiO4F2", "space_group": "Pnma", "property": "surface energy and band edges", "of": {"face": "(2 1 0)", "termination": "Mn, with F (out of OF) at 0.26 Å, O (out of OF) at 0.47 Å and MnSiO2 at 1.76 Å beneath it as cut"}, "method": {"name": "r²SCAN+U (U = 1.7 eV on Mn) on a slab, with HSE06 for the band edges that are marked so", "program": "dft", "known_error": "Magnets with a gap are untested, and on ten faces of other crystals ionisation energies were on average 0.8 eV too low in r²SCAN and 0.4 eV off in HSE06, and up to 1.7 and 1.1 too low. No slab in those tests had a U."}, "notes": ["The slab was started in the crystal's magnetic order, and no other was tried at the face.", "The band edges are the crystal's own, and leave out the face's states in the gap.", "The moments are sizes, for each element's outermost atoms, however deep those lie. Each is within a sphere whose radius is about 0.4 of its atom's shortest bond, so a change in that bond at the face changes the value by that alone.", "The cut isn't flat, but goes round some atoms.", "With a U, the d or f electrons at a face may have several states, and no other was sought.", "The slab is bare and stoichiometric. A learned potential (PET-OMat) chose its cut and starting positions, from which r²SCAN+U relaxed it, with its middle held. A reconstruction may have been missed.", "The remaining notes are on the crystal's structure and ground state.", "In our tests on oxides of divalent Mn or Ni, the gap in r²SCAN with a U was mostly too narrow, by up to 1.8 eV.", "r²SCAN+U can choose the wrong magnetic order, or give one to a crystal that really has none."], "structure": {"cell": {"a": 10.789, "b": 9.195, "c": 4.87}, "sites": [["Mn", "4c", 0.088, 0.25, 0.0062], ["Mn", "8d", 0.1375, 0.5695, 0.486], ["Si", "4c", 0.2787, 0.25, 0.4218], ["O", "4c", 0.2767, 0.25, 0.754], ["O", "4c", 0.4178, 0.25, 0.2849], ["O", "8d", 0.2091, 0.1096, 0.2794], ["F", "8d", 0.0323, 0.0831, 0.7326]], "relaxed_in": "r²SCAN+U (U = 1.7 eV on Mn)", "starting_structure": "a calculated one from the Materials Project", "slab": {"atoms": 200, "thickness_A": 23.3, "surface_cell": {"a": 4.87, "b": 21.32, "gamma": 90.0}}}, "values": {"surface_energy_J_per_m2": 1.0, "ionisation_energy_eV": 5.1, "electron_affinity_eV": 2.08, "ionisation_energy_hse06_eV": 5.73, "electron_affinity_hse06_eV": 1.67, "gap_at_face_eV": 2.49, "filled_surface_states_above_valence_top_eV": 0.17, "empty_surface_states_below_conduction_bottom_eV": 0.37, "tensile_surface_stress_averaged_over_directions_N_per_m": -0.1, "outer_atoms_move_out_from_slab_middle_A": {"Mn": -0.35}, "moment_within_spheres_of_topmost_atoms_μB": {"Mn": 3.93}, "their_moment_within_spheres_in_the_crystal_μB": {"Mn": 4.22}}, "ground_state": {"method": "r²SCAN+U", "program": "dft", "energy_above_hull_meV_per_atom": 0, "magnetic_order": "antiferromagnetic"}, "notes_on_the_results": {"notes": ["The cut breaks 7.7 Mn–F (2.12 Å) and 7.7 Mn–O (2.08 to 2.10 Å) bonds per nm², for the two new faces together."]}, "run_times": {"this_property": ["The learned potential PET-OMat, first guess at the structure, which DFT may not use (40 atoms): 18 s on 4 vCPUs (Intel Xeon).", "The learned potential PET-OMat, screening and relaxations of candidate slabs, 5 runs: from 6 s (at most 96 atoms) to 12 min (at most 200 atoms, 9 faces) on 16 vCPUs, summing to 18 min.", "r²SCAN+U relaxation in a fixed cell, 6 runs (spin-polarised, cell with vacuum): from 45 s (40 atoms, 8 k-points, 5 steps) to 6.1 min (200 atoms, 4 k-points, 6 steps) on 16 vCPUs (Intel Xeon), summing to 16 min.", "r²SCAN+U single point, 12 runs (spin-polarised): from 19 s (40 atoms, 30 k-points) to 2.9 min (200 atoms, 5 k-points, cell with vacuum) on 16 vCPUs, summing to 13 min.", "r²SCAN+U single point with band energies, 5 runs (spin-polarised): from 13 s (40 atoms, 20 k-points, bands at 1 k-point) to 12 min (200 atoms, 5 k-points, bands at 14 k-points, cell with vacuum) on 16 vCPUs (Intel Xeon), summing to 19 min.", "HSE06 single point, 4 runs (spin-polarised): from 67 s (40 atoms, 12 k-points) to 9.2 min (120 atoms, 3 k-points, cell with vacuum) on 16 vCPUs (Intel Xeon), summing to 18 min.", "Together these used 23 vCPU-hours.", "These runs were for 3 cuts of its faces together."]}}